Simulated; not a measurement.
{"formula": "SnMoO2", "space_group": "P2/c", "property": "thermal expansion", "method": {"name": "the quasi-harmonic approximation to first order (Grüneisen's relation), by finite displacements in r²SCAN+U+rVV10", "program": "Our DFT code for the forces and stresses, with our own scripts for the phonons and their sums", "known_error": "In our test of r²SCAN on 24 metals, mostly elements, the mean coefficient near 300 K was typically 10% from the measured one, and nine in ten were within 27%, while along an axis r²SCAN and PBEsol differed by up to 7 × 10⁻⁶/K in seven metals, and by 17 in a layered one."}, "notes": ["The phonons are frozen waves at 2 special wavevectors, in supercells of up to 32 atoms, with the crystal pulled and pushed by up to 0.8%.", "The modes and the stiffness are kept as at 0 K, so above 300 K a real crystal's coefficient usually rises further than these do.", "The full quasi-harmonic approximation, which lets the crystal soften as it swells and here, as a simplification, takes each frequency as a straight line in the strain, is no surer than the first order.", "The listed modes are at the volume of 0 K, and their Grüneisen parameters are for pressure from all sides. A single mode's is less sure than a group's, above all at a low frequency.", "In a metal the axes are much less sure than their mean.", "Left out are defects, melting and other changes of phase, and any anharmonicity beyond the modes' shift with strain.", "The spins are held in their order of 0 K at every temperature, so the change of volume as that order is lost, as in Invar, is left out too, as is their heat capacity.", "Heat's excitation of an ion's low-lying d or f levels isn't calculated, so where such levels are unequally filled the axes can be far off.", "In our test of r²SCAN on magnetic metals, the mean coefficient was 1% too high for Fe, 18% too high for Co, 19% too low for Ni (against values from memory), and 2.4 times the measured one for Cr, which is near its Néel point.", "A mean coefficient is over the directions, and at one temperature unless a range is named. The bulk moduli are Reuss's bound. Those at 0 and 300 K are the static lattice's at those temperatures' volumes, so they have only the softening that comes from swelling. The modes are grouped by frequency, and their Grüneisen parameters are weighted by heat capacity. Those, the thermal pressures and any compliances are at the volume of 0 K with zero-point motion, and the mean coefficient is the thermal pressure over three times the modulus there.", "Wavevectors q are in the reciprocal axes of the conventional cell.", "The values leave out spin–orbit coupling.", "The remaining notes are on the crystal's structure and ground state.", "In r²SCAN+U, our DFT code puts Mo₂O₃, of which our lists have no measured sample, 0.2 eV per Mo below a mixture of Mo and MoO₂, with the metal at its fitted energy. VASP, whose U acts on other orbitals, puts it 0.1 eV above. So the energy of a reaction in which trivalent Mo changes its valence is unsure by a few tenths of an eV per Mo, which can bear on the energy above the hull.", "r²SCAN+U+rVV10 can choose the wrong magnetic order, or give one to a crystal that really has none."], "caution": "Some of these results are doubtful; see the notes after them.", "structure": {"cell": {"a": 6.972, "b": 3.18, "c": 5.63, "beta": 106.07}, "sites": [["Sn", "2e", 0, 0.2299, 0.25], ["Mo", "2f", 0.5, 0.7373, 0.25], ["O", "4g", 0.3407, 0.2366, 0.3658]], "relaxed_in": "r²SCAN+U+rVV10 (U = 2.7 eV on Mo)", "starting_structure": "a calculated one from the Alexandria database"}, "values": {"mean_linear_expansion_at_300_K_1e-6_per_K": 6.0, "expansion_by_axis_at_300_K_1e-6_per_K": {"a": 5.8, "b": 0.4, "c": 13.0}, "principal_expansions_at_300_K_1e-6_per_K": [0.4, 4.3, 13.1], "mean_linear_expansion_by_temperature_1e-6_per_K": {"100 K": null, "200 K": 4.7, "300 K": 6.0, "400 K": 6.6, "500 K": 6.9, "700 K": 7.2, "1000 K": 7.3, "1300 K": null}, "mean_linear_expansion_from_300_to_1000_K_1e-6_per_K": 7.0, "fully_quasi_harmonic_expansion_at_300_K_1e-6_per_K": 6.1, "mean_gruneisen_parameter_at_300_K": 0.93, "mean_frequency_by_half_of_the_modes_cm-1": {"lower": 129, "upper": 442}, "gruneisen_parameter_by_half_of_the_modes": {"lower": 0.7, "upper": 1.3}, "part_of_mean_expansion_by_half_of_the_modes_1e-6_per_K": {"lower": 2.4, "upper": 3.5}, "thermal_pressure_at_300_K_MPa_per_K": 2.1, "zero_point_swelling_percent_of_volume": 0.53, "volume_at_300_K_Å3_per_atom": 15.12, "density_at_300_K_g_per_cm3": 6.77, "static_bulk_modulus_GPa": 121, "bulk_modulus_at_0_K_GPa": 119, "bulk_modulus_at_300_K_GPa": 118, "heat_capacity_at_constant_pressure_at_300_K_J_per_K_mol_atoms": 20.9, "specific_heat_at_300_K_J_per_g_K": 0.339, "electrons_part_of_heat_capacity_J_per_K_mol_atoms": 0.1, "calculated_wavevectors": [{"at": "q = (1/2, 0, 1/2)", "percent_of_zone": 50.0, "modes_as_cm-1_and_gruneisen_parameter": [[45, -1.1], [45, -1.1], [90, -0.2], [90, -0.2], [110, -0.1], [110, -0.1], [112, 2.4], [112, 2.4], [147, 1.9], [147, 1.9], [193, 0.46], [193, 0.46], [377, 1.94], [377, 1.94], [421, 1.16], [421, 1.16], [432, 1.29], [432, 1.29], [446, 0.92], [446, 0.92], [476, 1.62], [476, 1.62], [551, 0.87], [551, 0.87]]}, {"at": "q = (1/2, 1/2, 1/2)", "percent_of_zone": 50.0, "modes_as_cm-1_and_gruneisen_parameter": [[52, -0.3], [52, -0.3], [86, 3.0], [87, 3.0], [129, 2.4], [129, 2.4], [149, -1.4], [149, -1.4], [171, 1.08], [171, 1.08], [264, -0.18], [264, -0.18], [392, 1.22], [392, 1.22], [402, 1.87], [402, 1.87], [423, 1.23], [423, 1.23], [432, 1.09], [432, 1.08], [440, 1.83], [440, 1.83], [516, 0.58], [516, 0.58]]}]}, "ground_state": {"method": "r²SCAN+U+rVV10", "program": "our DFT code", "energy_above_hull_meV_per_atom": 67, "magnetic_order": "antiferromagnetic"}, "notes_on_the_results": {"notes": ["The wavevectors were chosen by the learned potential PET-OMat, which gives 7.0 × 10⁻⁶/K for the mean coefficient at 300 K, on a structure that the potential relaxed and DFT didn't.", "This set is a coarse one, and no finer set could be had, so how much is missed by sampling so few wavevectors isn't known.", "By 1300 K its length in one direction has changed by over 1.7%, beyond which this first-order theory isn't trusted. At face value, and if the crystal stays solid, its mean coefficient is 7.4 × 10⁻⁶/K at 1300 K, which isn't counted as a result.", "At 100 K these wavevectors give a mean coefficient of 2.3 × 10⁻⁶/K, which may be far off and isn't counted as a result, since they stand poorly for the lowest modes.", "The Grüneisen parameter of each group of modes may be off by 0.4 or more.", "Modes with a negative Grüneisen parameter cancel 15% of what the rest adds to the mean coefficient.", "In so low a symmetry the expansion's principal directions needn't be the cell's axes. That of the lowest coefficient lies at 90° to a, 0° to b and 90° to c, and that of the highest at 66° to a, 90° to b and 8° to c. At the rate that holds at 300 K, β changes by +0.25° for each 1000 K.", "In DFT the crystal has no imaginary mode at the wavevectors that were calculated for these numbers, near the volume that zero-point motion gives it. The electrons are smeared by 0.25 eV, which can hide an instability that comes from states near the Fermi level. The crystal is stable throughout the zone in the learned potential PET-OMat, on a structure that the potential relaxed and DFT didn't.", "A separate calculation of its harmonic spectrum, by frozen waves, found no imaginary mode at its own wavevectors.", "The remaining notes are on the crystal's structure and ground state.", "The crystal's relaxation began in space group P3m1 with 4 atoms in the primitive cell, and didn't keep that symmetry.", "A U works against bonds between atoms of Mo or W, and favours moments in their place. In this crystal, atoms of Mo or W have moments, and their polyhedra share edges or faces. Not all such neighbours really bond. But if these do, their moments, their couplings and the gap may be false, and a form with shorter bonds may be more stable. An oxide may also seem much more stable than it is: of 36 with such moments, the U lowered the energy above the hull in 28, and by over 100 meV per atom in 11.", "The crystal comes out as a metal with its U, which suits insulators: a U favours moments, and an order of charges or orbitals that would open a gap can be missed."]}, "run_times": {"this_property": ["The learned potential PET-OMat, relaxation, and quasi-harmonic phonons in supercells (8-atom unit cell): 2.1 min on 4 vCPUs (AMD EPYC).", "Our DFT code, r²SCAN+U+rVV10 single point (16 atoms, 384 k-points, spin-polarised): 35 s on 16 vCPUs (AMD EPYC).", "Our DFT code, r²SCAN+U+rVV10 single point, 251 runs (spin-polarised): from 28 s (16 atoms, 384 k-points) to 2.4 min (32 atoms, 64 k-points) on 16 vCPUs, summing to 4.7 h.", "Together these used 76 vCPU-hours."]}}